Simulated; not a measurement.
{"formula": "MgSe2O5", "space_group": "Pbcn", "property": "point defect", "of": {"defect": "Mg vacancy"}, "method": {"name": "r²SCAN supercell at one k-point, searched from several starting structures in PBEsol, corrected for its size, and set against HSE06's band edges", "program": "VASP 6.6.1, with our DFT code for the band edges and the permittivity, and pydefect 0.10.1 for the correction", "known_error": "This sort of defect wasn't checked systematically, but donors' levels deeper than 0.1 eV were 0.4 eV from measured ones on average, and anion vacancies' 0.6 eV, and localised holes were up to 0.8 eV too deep; formation energies were 0.5 eV off for Schottky and Frenkel pairs, nearly all in halides, and a like calculation of neutral oxygen vacancies was 0.8 eV off."}, "notes": ["Charges from +2 to −2 were calculated, in a supercell of 128 atoms whose images lie 12.4 Å apart. There, at one mean-value k-point, away from Γ, VASP relaxed 33 defect structures with PBEsol, and then, with r²SCAN, the best at each charge that the defect held. A relaxation stops, often at its first step in the second functional, once it is predicted to gain under 4 meV more in the first or 8 meV in the second, and that gain is counted. One that runs out of steps may have up to 50 meV left. The size correction (after Kumagai and Oba) uses a static permittivity of 6.8 to 11.4 by axis.", "Each charge's spin was chosen at a k-point that splits degenerate levels, and in PBEsol unless another came close there, so a higher one may be the true one. Only the nearest neighbours are listed, so longer bonds may be left out. HSE06 often makes so wide a gap too narrow, by a few tenths of an eV or, in the widest, by over 2 eV, so levels may lie further from one edge or both than is given, and one just inside the true gap may be missed. The edges' error also passes into the formation energies of charged states, and of those with a shallow or localised carrier.", "The remaining notes are on the crystal's structure and ground state.", "The gap in r²SCAN is typically 20 to 30% too narrow, by our tests."], "caution": "Some of these results are doubtful; see the notes after them.", "structure": {"cell": {"a": 6.825, "b": 10.39, "c": 6.044}, "sites": [["Mg", "4c", 0, 0.0601, 0.25], ["Se", "8d", 0.1329, 0.3456, 0.0304], ["O", "4c", 0, 0.4315, 0.25], ["O", "8d", 0.1576, 0.0679, 0.5477], ["O", "8d", 0.1912, 0.2086, 0.1572]], "relaxed_in": "r²SCAN", "starting_structure": "a calculated one from the Materials Project"}, "values": {"host_band_gap_eV": 4.4, "stable_charges": [2, -1, -2], "transition_levels": [{"charges": "+2/-1", "above_valence_band_eV": null, "below_conduction_band_eV": null}, {"charges": "-1/-2", "above_valence_band_eV": 1.24, "below_conduction_band_eV": 3.16, "kind": "hole localised at the defect"}], "formation_energy_with_fermi_level_at_valence_band_top_eV": {"+2": 3.03, "+1": 3.68, "0": 3.95, "-1": 4.2, "-2": 5.44}, "formation_energy_with_fermi_level_in_mid_gap_eV": 1.04, "growth_for_these_energies": {"favours_the_defect": "most", "chemical_potentials_from_elements_at_0_K_eV": {"Mg": -5.82}, "in_equilibrium_with": ["O₂ gas at 1000 K and 1 bar", "elemental Se"]}, "opposite_growth": {"chemical_potentials_from_elements_at_0_K_eV": {"Mg": -5.4}, "in_equilibrium_with": ["elemental Se", "solid MgSeO₃ (structure by analogy)"], "adds_to_formation_energy_eV": 0.42}, "unpaired_electrons": {"+2": 2, "-1": 1, "-2": 0}, "capture_of_a_carrier": {"charge_before": -1, "captures": "electron", "zero_phonon_line_eV": 3.16, "relaxation_energy_eV": 1.34, "mean_phonon_energy_meV": 56, "huang_rhys_factor": 24.2, "classical_barrier_to_nonradiative_capture_eV": 0.61, "emission_peak_if_radiative_eV": 1.82, "emission_width_at_300_K_eV": 0.72}}, "ground_state": {"method": "r²SCAN", "program": "our DFT code", "energy_above_hull_meV_per_atom": 0, "magnetic_order": "none"}, "notes_on_the_results": {"notes": ["Aligned by the mean electrostatic potential, HSE06's valence-band top lies 0.53 eV below r²SCAN's, and its conduction-band bottom 0.37 eV above r²SCAN's, whose gap is 3.50 eV with the supercell's settings. Unless it is said below, a deep level stays put while those edges move, so its depth changes by that edge's shift.", "The level (+2/−1) isn't settled, since if the localised hole comes out too deep, it comes out too near the valence band. The crossing (+2/−2) doesn't depend on that, and lies 0.60 eV above the valence-band top. At the level (−1/−2) the hole is localised on a single O (one with 1 Se neighbour). Its energy is taken from the orbital that it empties, in the distorted cell with that orbital filled, since r²SCAN would spread it out, and moves with the valence-band top from r²SCAN to HSE06.", "At a charge of −2, its 6 nearest O (at first 2.10 Å away) move about 0.2 Å outwards. At a charge of +2, with two unpaired electrons and 95% of the atoms' spin on two O, one O atom nearby moves 2.0 Å, into the empty site, and then has 1 O at 1.24 Å. At a charge of −1 the defect has the localised hole. 66% of its orbital is on one O, with 26% on another O nearby. The first O's bond to Se, of 1.65 Å, lengthens by 0.07 Å.", "At a charge of 0 it or the atoms near it can rearrange, but the best such structure that was found misses being stable by 0.14 eV where it comes nearest: its 6 nearest O (at first 2.10 Å away) move by up to 0.3 Å outwards and 0.2 Å inwards, and two O have formed a bond of 1.44 Å.", "At a charge of −1 the defect can capture an electron from the conduction-band bottom, which frees 3.16 eV. The atoms then move, by 3.7 amu^½ Å in mass-weighted distance, and give 1.34 eV to phonons, so the emission peaks at 1.82 eV. Of that relaxation, 0.30 eV is the correction for the cell's size, mostly for the ions' polarisation beyond it. The motion and its forces are only those within the cell. By the forces that set off that motion, the phonons' mean energy is 56 meV, and so the Huang–Rhys factor is 24. That makes the band 0.64 eV wide at half its height in the cold, and 0.72 eV at 300 K. The two states' parabolas cross 0.61 eV up, which is the classical barrier to capture without light. Any error in HSE06's gap passes into these energies. Stiff modes rule the phonons' mean energy, so the Huang–Rhys factor is a lower bound. The electron is taken from its band's edge, though by this method it first traps itself in this crystal, by 1.22 eV, which would lower the zero-phonon line by as much. In our tests in GaN, this method's emission peaks were 0.15 to 0.9 eV too low.", "At a charge of 0 at least one starting structure didn't settle, or rearranged the whole cell, and is left out. At a charge of 0 or above, the vacancy's holes can bond the anions around it in many ways. So further starting structures brought those anions together, or moved one towards the empty site. The most promising new structures, if any, were also relaxed in r²SCAN, and count where it finds them clearly lower. A still lower one isn't ruled out.", "Whether the perfect crystal traps a hole as deeply isn't known.", "These numbers aren't settled, and are only for information. Counted from the valence-band top, the runs put the level (+2/−1) at 0.39 eV.", "O₂ is taken as no richer than at 1000 K and 1 bar, and all else is at 0 K. With the Fermi level less than 1.68 eV below the conduction-band bottom its energy is below zero, so it would form until it had pushed the Fermi level back."]}, "run_times": {"this_property": ["Our DFT code, r²SCAN single point (32 atoms, 24 k-points): 16 s on 4 vCPUs (AMD EPYC).", "Our DFT code, HSE06 single point with band energies (32 atoms, 18 k-points, bands at 1 k-point): 92 s on 16 vCPUs (AMD EPYC).", "Our DFT code, r²SCAN single point with band energies (32 atoms, 75 k-points, bands at 4 k-points): 11 s on 16 vCPUs (AMD EPYC).", "Our DFT code, r²SCAN DFPT Γ-point phonons, permittivity and Born charges with their ground state (32 atoms, 24 k-points, further k-points of its own for the field's response): 2.1 min on 16 vCPUs (AMD EPYC).", "pydefect, finite-size charge corrections, 33 runs: 2 to 6 s each on 4 vCPUs (AMD EPYC), summing to 89 s.", "Its runs, timed or not, include those on the perfect crystal, and any on an element, but not those behind its hull of competing phases."]}}